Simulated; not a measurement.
{"formula": "ScSbSe3", "space_group": "R3m", "property": "infrared spectrum", "method": {"name": "r²SCAN+rVV10, from the harmonic vibrations at Γ and the Born charges, with the response to a field in r²SCAN", "program": "dft", "known_error": "In our tests of r²SCAN on 200 measured infrared and Raman lines of 41 crystals, half of the frequencies were within 1.6% and nine in ten within 7%, soft ones worst, but no intensity was compared with a measurement."}, "notes": ["By symmetry, the optical modes are 4A1 + 4E, seen in both Raman and infrared spectra.", "Only a few kinds of bond are examined in naming a mode's motion, so it may also stretch others.", "The lines are at their harmonic, transverse frequencies. Stability away from Γ wasn't calculated. Intensities are areas, averaged over directions and for a mole of the formula as it's written. A relative one has the largest as 100. Brackets give the direction of the field that is absorbed. Only the main shares of the kinetic energy are given.", "The values leave out spin–orbit coupling.", "The remaining notes are on the crystal's structure and ground state.", "Without spin–orbit coupling, a narrow gap in r²SCAN+rVV10 of a compound of Sb, Te, Hg or Tl can be too wide as well as too narrow.", "With spin–orbit coupling a gap in r²SCAN+rVV10 is usually too narrow, so it needn't be nearer the real one than the gap without."], "caution": "Some of these results are doubtful; see the notes after them.", "structure": {"cell": {"a": 3.935, "c": 28.501}, "sites": [["Sc", "3a", 0, 0, 0], ["Sb", "3a", 0, 0, 0.2031], ["Se", "3a", 0, 0, 0.38], ["Se", "3a", 0, 0, 0.6077], ["Se", "3a", 0, 0, 0.8157]], "relaxed_in": "r²SCAN+rVV10", "starting_structure": "a calculated one, made by putting other elements into a structure from the Materials Project or the Crystallography Open Database and relaxing it with the learned potential PET-OMat"}, "values": {"infrared_active_lines": 8, "strongest_line_cm-1": 208, "its_intensity_km_per_mol": 1060, "total_intensity_km_per_mol": 2709, "highest_polar_longitudinal_frequency_cm-1": 286, "lines": [{"frequency_cm-1": 55, "symmetry": "E (⊥ c)", "relative_intensity": 20, "raman_active": true, "kinetic_energy": "Sb 44%, Se 44%"}, {"frequency_cm-1": 94, "symmetry": "A1 (∥ c)", "relative_intensity": 4, "raman_active": true, "kinetic_energy": "Se 68%, Sb 24%"}, {"frequency_cm-1": 108, "symmetry": "E (⊥ c)", "relative_intensity": 90, "raman_active": true, "kinetic_energy": "Se 80%", "motion": "stretches Sb–Se"}, {"frequency_cm-1": 143, "symmetry": "E (⊥ c)", "relative_intensity": 22, "raman_active": true, "kinetic_energy": "Se 87%", "motion": "stretches Sb–Se"}, {"frequency_cm-1": 166, "symmetry": "A1 (∥ c)", "relative_intensity": 2, "raman_active": true, "kinetic_energy": "Se 99%"}, {"frequency_cm-1": 208, "symmetry": "E (⊥ c)", "relative_intensity": 100, "raman_active": true, "kinetic_energy": "Sc 69%, Se 31%", "motion": "stretches Sc–Se"}, {"frequency_cm-1": 221, "symmetry": "A1 (∥ c)", "relative_intensity": 3, "raman_active": true, "kinetic_energy": "Se 55%, Sb 44%", "motion": "stretches Sb–Se"}, {"frequency_cm-1": 273, "symmetry": "A1 (∥ c)", "relative_intensity": 14, "raman_active": true, "kinetic_energy": "Sc 79%, Se 19%", "motion": "stretches Sc–Se"}]}, "ground_state": {"method": "r²SCAN+rVV10", "program": "dft", "energy_above_hull_meV_per_atom": 41, "magnetic_order": "none"}, "notes_on_the_results": {"notes": ["The second strongest line, at 108 cm⁻¹, is 90% as strong as the strongest, so a small error could make them change places.", "The Born charges, as means over directions and each element's atoms, are 3.80 for Sc, 4.67 for Sb and −2.82 for Se. A line's dipole needn't follow from the mean Born charges, since their principal values run from 2.17 to 4.61 for Sc, from 1.82 to 6.09 for Sb and from −3.94 to 0.30 for Se.", "The remaining notes are on the crystal's structure and ground state.", "Another structure of this formula, one from Alexandria in space group P2_1/m, lies 14 meV per atom below the crystal."]}, "run_times": {"this_property": ["r²SCAN+rVV10 finite-difference Γ-point phonons with their ground state (5 atoms, 242 k-points): 37 s on 4 vCPUs (AMD EPYC 9R45).", "r²SCAN DFPT permittivity and Born charges with their ground state (5 atoms, 242 k-points, further k-points of its own for the field's response): 21 s on 16 vCPUs (AMD EPYC).", "Together these used 8.1 vCPU-minutes."]}}